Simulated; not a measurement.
{"material": "amorphous SiO₂/largely crystalline HfO₂ with an oxide layer of Al, at 10.9×10¹⁴ cations/cm²", "family": "thinner and thicker dipole layers between amorphous silica and largely crystalline hafnia", "design": {"dopant": "Al", "codopant": null, "share": 50, "cations": 12}, "added_cations_1e14_per_cm2": {"Al": 10.88}, "method": "Learned potentials made this structure. NEP89 quenched the two films, and PET-MAD relaxed them, and then, with every mass set to 25 u, melted the middle of the stack at 5000 K, held it at 3200 K for 4.5 ps, cooled it to 1400 K in 9 ps and then to 100 K, and relaxed it. r²SCAN at 500 eV (PAW, Γ point, dipole correction) then relaxed it for up to 12 steps, towards 0.12 eV/Å. Atoms tagged 0 stayed where the potentials put them, and those tagged 2 moved as one body. The undoped stacks' and crystalline oxides' values were calculated beforehand in the DFT code, with the same PAW files. A threshold shift is the vacuum step of a blank, which is the same stack with a layer of HfO₂, less this stack's. The blank's layer has as many cations as this one. What HSE06 adds to the blank is taken from a blank with eight. No cell was tested for whether bonds still join the silica to the hafnia.", "check_against_measurements": "At this dose the method failed its check. With La, Al and Y, mean shifts from the blank were 0.37 V off, where predicting no shift gives 0.29, though the three came out in the measured order. From the stack with no layer, which wasn't the check's zero, they were 0.20 V off. The measured values were interpolated or scaled from other doses, and the other elements and quantities are unchecked at this one. Measured with Al alone, in other stacks: +40 mV for each 10¹⁴/cm² (Suarez-Segovia et al., IEEE Electron Device Letters), and +0.12 V for 0.56 nm of its oxide (Zheng et al., IEEE Transactions on Electron Devices, 2022).", "limits": "There is no silicon channel, gate metal or fixed charge, and the layer was put at the interface by hand. The potentials have no explicit long-range electrostatics. PET-MAD's energies favour large dipoles more than r²SCAN's do, so it probably exaggerates differences between layers. The slab's free faces can set its gap. The melt's height is fixed by an assumed volume for each oxide, which the added thickness mostly repeats.", "note": "This is one small glass. Its step scatters from glass to glass by 0.6 to 1.2 V, depending on the layer, so only the mean of many is a prediction. A state's shares are as the DFT code divides it among the atoms, and another division would give other shares.", "zero_of_the_shifts": "The blank only adds HfO₂ to HfO₂, which should shift nothing, yet its vacuum step lies 0.41 ± 0.05 V from that of the stack with no layer, for an unknown cause. So the zero of these shifts is unsure by about that much, and those from the blank were mostly more negative than the measured ones.", "threshold_shift_of_all_cells_V": {"mean": 0.295, "standard_error": 0.088, "cells": 125, "mean_from_the_stack_with_no_layer": 0.718}, "r2SCAN": {"vacuum_step_hafnia_less_silica_eV": -2.901, "slab_gap_eV": 3.617, "highest_filled_state_shares": {"O": 0.95, "Si": 0.03, "Hf": 0.01, "Al": 0.0}, "lowest_empty_state_shares": {"O": 0.39, "Si": 0.0, "Hf": 0.61, "Al": 0.0}, "threshold_shift_V": 1.091, "largest_force_left_eV_per_angstrom": 0.647, "dopants": {"Al": {"effective_coordination_number": 4.42, "oxygen_bond_angstrom": 1.812, "share_of_its_oxygens_on_Si": 0.34, "share_of_its_oxygens_on_Hf": 0.6}}, "Si_O_Si_bridges": 40, "oxygens_on_one_Si": 16, "O_O_bonds": 0}, "structure_from_the_learned_potentials": {"cell_angstrom": [10.5, 10.5, 29.0], "elements": "O Si Si Si O O O Si O O O Si Si O Si O Si Si Si O Si O O Si O O O Si Si O O O O O Si O O Si O O Si O O O O Si O O Si O O O O Si O Si O O O Si Si O O Si O O O O O O O O Hf O O Hf O O O O Hf O O Hf Hf O Hf O O O Hf O Hf O O O O O Hf O Hf O O O Hf O O Hf O O Hf Hf O O Hf O O O O Hf Hf O O O O Hf O Hf O O Hf O O O Hf O O O Hf O Hf O O Hf O Al Al O O O Al O O O Al O O Al Al Al O Al O Al Al Al O O O O O Al O O", "tags": "111000111110010001101110010110011100010110000011001010110000011100100001212122111212211222111112212121112212111121222211221111222212112222221121111111111111111111111111111111", "positions_angstrom": [[5.417, 3.238, 11.505], [7.014, 3.025, 11.599], [6.662, 7.076, 9.032], [1.159, 3.825, 5.822], [6.919, 7.622, 5.837], [6.469, 1.469, 6.059], [9.896, 4.442, 9.828], [2.365, 4.43, 12.965], [0.393, 7.994, 13.545], [9.938, 0.948, 9.812], [4.363, 9.571, 11.027], [8.874, 3.632, 6.147], [10.361, 4.846, 8.322], [7.653, 3.797, 15.285], [3.841, 4.795, 5.625], [1.033, 4.197, 7.408], [7.846, 0.888, 6.736], [8.306, 0.977, 9.843], [3.418, 10.372, 10.015], [4.77, 3.497, 5.226], [8.72, 5.304, 10.639], [3.507, 5.504, 12.735], [9.527, 0.734, 14.026], [8.081, 8.376, 6.721], [1.217, 0.791, 8.058], [7.922, 4.369, 11.731], [1.856, 8.238, 7.239], [0.226, 1.495, 14.744], [0.569, 10.45, 9.255], [8.982, 2.022, 6.44], [10.392, 9.069, 8.691], [1.612, 1.414, 13.968], [5.997, 7.72, 10.357], [9.434, 6.443, 11.501], [2.26, 1.358, 6.956], [3.602, 4.779, 7.224], [3.718, 9.927, 8.449], [1.009, 7.953, 15.034], [2.317, 4.683, 5.033], [2.68, 3.245, 11.918], [3.949, 2.913, 10.932], [7.567, 8.204, 8.28], [1.594, 2.268, 5.807], [10.159, 4.002, 5.195], [4.715, 6.122, 5.304], [6.066, 3.047, 6.109], [4.65, 7.657, 12.688], [7.979, 0.06, 11.108], [0.318, 7.854, 7.714], [0.245, 6.421, 8.488], [1.814, 10.132, 10.264], [8.157, 9.908, 6.18], [1.547, 6.438, 15.219], [4.162, 3.597, 8.167], [0.852, 5.003, 13.172], [5.48, 8.578, 11.653], [7.372, 3.883, 5.585], [3.384, 2.216, 7.768], [7.768, 0.681, 8.322], [3.17, 9.232, 7.072], [5.41, 7.195, 6.314], [3.86, 3.955, 9.684], [7.619, 5.871, 9.566], [4.717, 6.281, 13.46], [5.585, 6.609, 7.828], [2.811, 0.039, 6.179], [3.777, 1.42, 10.364], [9.612, 7.793, 6.594], [8.996, 4.578, 7.47], [4.389, 8.449, 6.382], [5.712, 3.369, 7.681], [6.566, 9.203, 12.655], [4.094, 10.328, 23.538], [1.608, 5.151, 20.269], [5.566, 10.33, 22.154], [0.152, 8.5, 18.442], [2.801, 8.586, 23.911], [8.086, 6.828, 21.959], [1.773, 10.171, 18.149], [2.006, 4.634, 16.834], [0.311, 1.448, 18.434], [8.089, 3.329, 21.96], [9.343, 2.781, 17.769], [4.094, 3.329, 23.541], [6.678, 5.082, 22.445], [9.522, 1.577, 20.032], [0.524, 5.124, 18.316], [5.561, 6.83, 22.151], [10.495, 1.579, 23.962], [10.494, 8.58, 23.964], [3.024, 10.189, 19.825], [3.249, 1.253, 16.179], [5.552, 4.9, 18.701], [6.926, 1.544, 20.176], [5.93, 1.389, 17.04], [2.841, 10.33, 21.953], [5.242, 8.578, 23.966], [4.687, 0.4, 19.221], [9.346, 3.329, 23.542], [7.202, 2.123, 12.954], [1.428, 5.084, 22.439], [4.103, 5.23, 20.061], [9.214, 7.015, 18.042], [7.111, 9.872, 18.226], [1.431, 1.581, 22.438], [0.31, 6.832, 22.148], [10.418, 3.122, 15.092], [6.681, 1.579, 22.446], [4.45, 3.056, 18.927], [4.182, 8.383, 19.495], [7.784, 0.218, 13.114], [2.916, 6.867, 19.829], [5.566, 3.33, 22.154], [6.926, 5.055, 20.328], [1.43, 8.582, 22.437], [0.315, 10.331, 22.148], [10.492, 5.081, 23.964], [5.239, 5.08, 23.967], [6.875, 8.62, 20.343], [8.312, 3.26, 19.761], [9.344, 6.83, 23.541], [8.092, 10.323, 21.961], [1.227, 3.257, 18.682], [6.894, 0.311, 15.035], [6.88, 3.399, 18.386], [8.291, 10.278, 19.834], [2.839, 3.332, 21.957], [9.349, 10.327, 23.54], [8.052, 5.082, 23.915], [8.055, 1.582, 23.916], [8.122, 6.797, 19.798], [2.799, 5.085, 23.91], [1.942, 1.473, 20.209], [9.93, 5.132, 16.498], [6.679, 8.58, 22.444], [2.834, 6.839, 21.955], [0.313, 3.332, 22.149], [2.802, 1.582, 23.91], [4.091, 6.831, 23.539], [5.242, 1.579, 23.967], [2.802, 3.437, 19.914], [1.652, 8.569, 20.278], [8.052, 8.579, 23.917], [6.001, 2.43, 15.271], [9.672, 10.255, 18.301], [9.11, 3.554, 16.217], [10.217, 6.475, 13.021], [6.123, 5.512, 13.432], [10.266, 8.11, 16.18], [2.596, 3.898, 14.55], [6.384, 10.244, 16.61], [1.498, 6.896, 18.348], [9.045, 6.157, 14.359], [0.516, 0.959, 16.308], [9.042, 6.77, 16.193], [9.395, 4.999, 19.612], [4.635, 2.115, 13.972], [2.095, 0.023, 16.376], [3.071, 2.062, 14.66], [3.612, 5.058, 16.145], [6.473, 6.879, 18.549], [7.44, 5.435, 14.514], [5.42, 8.751, 16.892], [5.834, 8.647, 18.801], [5.709, 1.793, 18.747], [5.502, 7.056, 16.446], [2.07, 9.067, 15.478], [4.342, 6.087, 17.498], [4.404, 6.44, 15.087], [4.974, 3.918, 16.191], [7.182, 6.556, 15.948], [1.006, 4.736, 15.275], [9.416, 8.469, 20.057], [7.604, 2.395, 10.224]]}, "structure_after_r2SCAN": {"cell_angstrom": [10.5, 10.5, 29.0], "elements": "O Si Si Si O O O Si O O O Si Si O Si O Si Si Si O Si O O Si O O O Si Si O O O O O Si O O Si O O Si O O O O Si O O Si O O O O Si O Si O O O Si Si O O Si O O O O O O O O Hf O O Hf O O O O Hf O O Hf Hf O Hf O O O Hf O Hf O O O O O Hf O Hf O O O Hf O O Hf O O Hf Hf O O Hf O O O O Hf Hf O O O O Hf O Hf O O Hf O O O Hf O O O Hf O Hf O O Hf O Al Al O O O Al O O O Al O O Al Al Al O Al O Al Al Al O O O O O Al O O", "tags": "111000111110010001101110010110011100010110000011001010110000011100100001212122111212211222111112212121112212111121222211221111222212112222221121111111111111111111111111111111", "positions_angstrom": [[5.427, 3.143, 11.512], [7.028, 2.938, 11.579], [6.664, 7.052, 9.009], [1.159, 3.825, 5.822], [6.919, 7.622, 5.837], [6.469, 1.469, 6.059], [9.892, 4.383, 9.81], [2.297, 4.094, 12.919], [0.637, 7.385, 13.533], [9.922, 0.868, 9.894], [4.257, 9.414, 11.071], [8.874, 3.632, 6.147], [10.361, 4.846, 8.322], [7.477, 3.485, 15.138], [3.841, 4.795, 5.625], [1.033, 4.197, 7.408], [7.846, 0.888, 6.736], [8.294, 0.916, 9.823], [3.424, 10.287, 10.018], [4.77, 3.497, 5.226], [8.691, 5.226, 10.589], [3.341, 5.278, 12.823], [9.507, 0.186, 13.639], [8.081, 8.376, 6.721], [1.217, 0.791, 8.058], [7.919, 4.304, 11.735], [1.856, 8.238, 7.239], [0.163, 0.915, 14.44], [0.576, 10.442, 9.258], [8.982, 2.022, 6.44], [10.392, 9.069, 8.691], [1.593, 0.913, 13.741], [5.929, 7.603, 10.344], [9.438, 6.362, 11.426], [2.26, 1.358, 6.956], [3.602, 4.779, 7.224], [3.718, 9.927, 8.449], [1.194, 7.325, 15.02], [2.317, 4.683, 5.033], [2.685, 3.002, 11.82], [4.0, 2.795, 10.866], [7.567, 8.204, 8.28], [1.594, 2.268, 5.807], [10.159, 4.002, 5.195], [4.715, 6.122, 5.304], [6.066, 3.047, 6.109], [4.542, 7.411, 12.673], [7.781, -0.096, 10.958], [0.318, 7.854, 7.714], [0.245, 6.421, 8.488], [1.818, 10.129, 10.268], [8.157, 9.908, 6.18], [1.773, 5.796, 15.258], [4.162, 3.597, 8.167], [0.74, 4.558, 13.152], [5.352, 8.376, 11.651], [7.372, 3.883, 5.585], [3.384, 2.216, 7.768], [7.768, 0.681, 8.322], [3.17, 9.232, 7.072], [5.41, 7.195, 6.314], [3.882, 3.919, 9.698], [7.602, 5.825, 9.538], [4.613, 6.036, 13.462], [5.585, 6.609, 7.828], [2.811, 0.039, 6.179], [3.925, 1.304, 10.305], [9.612, 7.793, 6.594], [8.996, 4.578, 7.47], [4.389, 8.449, 6.382], [5.712, 3.369, 7.681], [6.455, 8.973, 12.662], [3.862, 9.651, 23.26], [1.383, 4.499, 20.007], [5.335, 9.652, 21.875], [0.024, 7.852, 18.309], [2.57, 7.908, 23.632], [7.855, 6.15, 21.68], [1.581, 9.58, 17.913], [1.839, 3.944, 16.796], [0.01, 0.824, 18.029], [7.858, 2.651, 21.681], [9.089, 2.154, 17.382], [3.863, 2.652, 23.262], [6.447, 4.404, 22.166], [9.259, 0.944, 19.692], [0.29, 4.469, 18.154], [5.33, 6.152, 21.872], [10.264, 0.901, 23.683], [10.263, 7.903, 23.685], [2.77, 9.517, 19.592], [2.939, 0.855, 16.098], [5.241, 4.175, 18.385], [6.673, 0.902, 19.983], [5.492, 0.802, 16.841], [2.609, 9.652, 21.674], [5.01, 7.9, 23.688], [4.581, -0.455, 18.967], [9.115, 2.651, 23.263], [7.227, 1.964, 12.866], [1.196, 4.406, 22.16], [3.858, 4.466, 19.824], [9.051, 6.405, 17.812], [6.958, 9.517, 18.009], [1.2, 0.903, 22.159], [0.079, 6.155, 21.87], [10.312, 2.52, 14.85], [6.45, 0.902, 22.168], [4.236, 2.266, 18.818], [3.97, 7.762, 19.401], [7.651, 0.023, 12.949], [2.818, 6.149, 19.448], [5.335, 2.652, 21.875], [6.658, 4.379, 20.024], [1.199, 7.904, 22.158], [0.084, 9.653, 21.869], [10.261, 4.403, 23.685], [5.008, 4.403, 23.688], [6.637, 7.986, 20.019], [8.04, 2.62, 19.488], [9.112, 6.152, 23.262], [7.861, 9.646, 21.682], [0.857, 2.56, 18.547], [6.917, 0.138, 14.973], [6.636, 2.679, 18.086], [8.152, 9.633, 19.597], [2.607, 2.654, 21.678], [9.117, 9.649, 23.261], [7.821, 4.404, 23.636], [7.824, 0.904, 23.637], [7.829, 6.163, 19.477], [2.567, 4.408, 23.631], [1.774, 0.803, 20.005], [9.875, 4.573, 16.206], [6.448, 7.902, 22.165], [2.603, 6.161, 21.676], [0.082, 2.654, 21.87], [2.571, 0.905, 23.631], [3.86, 6.154, 23.26], [5.011, 0.902, 23.688], [2.538, 2.74, 19.646], [1.435, 7.934, 19.985], [7.821, 7.901, 23.638], [5.858, 2.123, 15.382], [9.513, 9.553, 18.06], [8.977, 3.036, 15.889], [10.211, 6.082, 12.919], [5.981, 5.231, 13.301], [10.374, 7.465, 16.062], [2.483, 3.423, 14.446], [6.258, 9.8, 16.367], [1.275, 6.22, 18.125], [8.978, 5.784, 14.174], [0.322, 0.253, 15.969], [8.997, 6.273, 15.982], [9.104, 4.351, 19.344], [4.578, 1.823, 14.033], [1.977, -0.528, 16.183], [2.948, 1.629, 14.568], [3.271, 4.89, 16.092], [6.256, 6.188, 18.17], [7.349, 5.114, 14.297], [5.309, 8.31, 16.752], [5.485, 8.44, 18.648], [5.496, 1.063, 18.575], [5.524, 6.574, 16.514], [2.231, 8.458, 15.438], [3.902, 5.744, 17.572], [4.419, 6.082, 15.118], [4.774, 3.689, 16.37], [7.158, 6.208, 15.741], [0.909, 4.114, 15.187], [9.179, 7.802, 19.852], [7.643, 2.354, 10.211]]}, "run_times": ["melt and quench of 2 cells with the learned potential PET-MAD, 64 runs (174 atoms): 3,056 to 6,190 s each on 4 vCPUs (AMD EPYC).", "r²SCAN relaxation, 128 runs (174 atoms): 103 to 1,002 s each on 16 vCPUs (AMD EPYC, Intel Xeon).", "HSE06 single point, 4 runs (174 atoms): 357 to 930 s each on 16 vCPUs (AMD EPYC, Intel Xeon)."]}